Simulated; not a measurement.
{"formula": "Hf2Mn", "space_group": "C2/m", "property": "Bader charges", "method": {"name": "r²SCAN, with Bader's analysis of the density", "program": "our DFT code", "known_error": "In our tests on over 100 crystals, our DFT code's and VASP's mean charges of an element differed by 0.01 e in the median, and by about 0.3 e at most, in perchlorates, where our DFT code's match a calculation with all the electrons."}, "notes": ["Sites are numbered by element in the order of the structure's list, and are given only where an element's atoms differ by 0.05 e or more.", "A Bader charge is not an oxidation state: in a salt it's usually smaller, and in an alloy it also counts how the atoms share the space.", "Our own script averages the atoms' charges, and gives any maximum of the density on a bond between two like atoms of a non-metal or metalloid to those atoms.", "Electrons between the atoms, as in an electride, count as an atom's unless the density has a maximum there.", "The values leave out spin–orbit coupling.", "The remaining notes are on the crystal's structure and ground state.", "r²SCAN can give a metal moments that are too large, or that the real one lacks, and can choose the wrong order.", "r²SCAN's large moments on Mn made several metals' volumes over 5% too large in our tests."], "caution": "The crystal's structure or ground state is in some doubt; see the notes after the results.", "values": {"mean_charges_e": {"Hf": 0.56, "Mn": -1.12}, "charges_of_unlike_sites_e": {"Hf1": 0.78, "Hf2": 0.34}, "mean_basin_volumes_Å3": {"Hf": 19.5, "Mn": 20.3}}, "structure": {"cell": {"a": 10.997, "b": 3.146, "c": 8.055, "beta": 121.68}, "sites": [["Hf", "4i", 0.0965, 0, 0.3531], ["Hf", "4i", 0.3538, 0, 0.9555], ["Mn", "4i", 0.3686, 0, 0.3332]], "relaxed_in": "r²SCAN", "starting_structure": "a guess, made by putting other elements into a known structure and scaling its cell"}, "ground_state": {"method": "r²SCAN", "program": "our DFT code", "energy_above_hull_meV_per_atom": 86, "magnetic_order": "antiferromagnetic"}, "notes_on_the_results": {"notes": ["The remaining notes are on the crystal's structure and ground state.", "Another structure of this formula, one from the Materials Project in space group Fd-3m, lies 48 meV per atom below the crystal."]}, "run_times": {"this_property": ["Our DFT code, r²SCAN single point with Bader charges (12 atoms, 390 k-points, spin-polarised): 70 s on 16 vCPUs (Intel Xeon)."]}}